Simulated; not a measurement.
{"material": "amorphous Sn₅₀Ga₄₀Mg₁₀ oxide", "family": "amorphous oxide semiconductors", "design": {"base": "Sn", "second": "Mg", "second_percent": 10, "third": "Ga", "third_percent": 40, "fourth": null, "fourth_percent": 0}, "nominal_atomic_percent": {"Ga": 14.81, "Mg": 3.7, "O": 62.96, "Sn": 18.52}, "method": "One cell of this glass, which learned potentials quenched from the melt and DFT then relaxed. One cell's values scatter about the glass's. Springs kept the hot anions from pairing. So fast a quench leaves more disorder than a real glass has, and the composition may really crystallise or unmix. VASP then calculated the cells in r²SCAN+rVV10 at one k-point, without spin. A cell counts as relaxed if no force is over 0.15 eV/Å. A learned potential proposes how the ions follow a strain or a field, and directions in which it slides are pinned. That can leave one cell's modulus a fifth too high. The moduli are Voigt's averages, an upper bound. Neighbours are counted within 1.32 times the cation's usual distance to its three nearest anions, and their means are over the cations. The mean bond length averages each kind of bond's median. The formation energy is from the elements' crystals and molecules, whose runs had their own cutoff and k-meshes, with no correction. The electrons' responses are plain r²SCAN's. The spectrum is of independent electrons on a finer mesh, with the empty bands raised by HSE06's shift. Tauc's line is fitted where α is 30,000 to 200,000 per cm, and no gap is given where it ends well below the cells' lowest transitions. The index is at 633 nm, from ε∞ in a finite field, with that spectrum's dispersion.", "check_against_measurements": {"summary": "Against measurements on dense films and bulk glasses of oxides and oxynitrides, this method's mean error, and its root-mean-square error in a change, were: density 1% low and 5% (45 cases); Young's modulus 18% low and 21% (29 cases); index 1% high and 3% (34 cases); dielectric constant κ 3% low and 37% (76 cases); Tauc gap 13% low and 23% (31 cases, and 1 with no value). Over amorphous materials of all sorts, they were 1% high and 2% for 50 bond lengths, and 1% high and 13% for 53 coordination numbers. No formation energy or thermal conductivity was compared.", "properties": {"density": {"bar": "met", "least_change_taken_as_resolved": "12%"}, "Young's modulus": {"bar": "missed, with an error in a change of 21% (23% among films), against a bar of 11% and 64% for predicting no change", "least_change_taken_as_resolved": "26%"}, "refractive index": {"bar": "missed, with an error in a change of 4.1% among films, against a bar of 3.5% and 19% for predicting no change", "least_change_taken_as_resolved": "7%"}, "dielectric constant κ": {"bar": "missed, with an error in a change of 37% (45% among films), against a bar of 15% and 90% for predicting no change", "least_change_taken_as_resolved": "57%"}, "mean bond length": {"bar": "missed, with an error in a change of 2.7% among films, against a bar of 2% and 22% for predicting no change", "least_change_taken_as_resolved": "4%"}, "mean coordination number": {"bar": "missed, with an error in a change of 13% (15% among films), against a bar of 10% and 69% for predicting no change", "least_change_taken_as_resolved": "17%"}}}, "atoms_in_the_cell": {"Ga": 14, "Mg": 4, "O": 61, "Sn": 18}, "density_g_per_cm3": 5.844, "youngs_modulus_gpa": 122.844, "mean_coordination": 5.25, "mean_bond_length_angstrom": 2.001, "formation_energy_ev_per_atom": -1.955, "bulk_modulus_gpa": 112.889, "shear_modulus_gpa": 46.58, "failures": [], "structure_from_the_learned_potential": {"cubic_cell_side_angstrom": 10.61, "positions_angstrom": {"Ga": [[9.46, 1.756, 5.074], [5.66, 6.002, 2.656], [7.503, 4.176, 6.069], [0.942, 2.593, 2.32], [1.753, 1.419, 9.828], [7.025, 9.853, 1.241], [2.654, 8.526, 3.412], [0.606, 4.709, 5.084], [4.535, 7.937, 0.713], [4.607, 10.562, 9.659], [0.775, 10.148, 1.423], [4.047, 4.224, 7.174], [3.745, 3.498, 4.353], [1.889, 8.743, 9.571]], "Mg": [[10.136, 7.058, 3.154], [9.35, 9.36, 9.323], [9.117, 6.668, 6.446], [6.688, 1.473, 4.05]], "O": [[1.252, 8.437, 7.936], [8.782, 1.888, 6.804], [1.22, 6.46, 10.258], [6.036, 0.795, 6.089], [8.717, 4.697, 7.429], [4.825, 4.891, 5.649], [6.445, 8.698, 6.013], [0.662, 1.457, 8.289], [5.28, 9.595, 0.521], [6.388, 3.765, 0.003], [3.241, 2.904, 6.195], [4.662, 4.617, 8.887], [7.435, 5.483, 2.431], [7.445, 5.903, 5.547], [5.871, 7.352, 3.929], [8.584, 0.048, 4.602], [4.389, 4.729, 2.968], [0.419, 0.698, 5.42], [0.395, 3.195, 6.183], [8.891, 7.99, 7.832], [2.889, 2.744, 9.345], [7.287, 2.478, 2.374], [1.541, 8.699, 5.043], [9.837, 5.177, 3.951], [10.475, 9.352, 2.752], [0.42, 6.225, 6.106], [0.371, 9.368, 10.431], [3.789, 7.348, 2.289], [0.414, 4.025, 9.286], [3.45, 7.674, 9.859], [9.728, 6.587, 1.342], [9.296, 3.608, 1.053], [3.926, 9.844, 4.231], [10.074, 2.458, 3.43], [2.521, 9.91, 2.111], [3.497, 4.831, 0.572], [5.188, 9.472, 8.207], [5.813, 6.622, 0.834], [6.331, 10.381, 3.015], [7.64, 8.475, 10.214], [1.478, 7.042, 3.062], [7.785, 8.417, 2.192], [1.091, 4.335, 1.667], [2.739, 5.643, 7.522], [8.203, 0.403, 0.506], [6.35, 3.439, 7.355], [7.893, 3.034, 4.73], [3.923, 7.84, 6.137], [2.235, 4.678, 4.266], [3.022, 0.127, 6.971], [4.863, 2.084, 3.965], [8.361, 5.624, 9.949], [5.541, 1.499, 9.258], [7.882, 10.367, 8.357], [0.875, 1.355, 0.89], [9.105, 7.996, 4.719], [8.227, 2.607, 9.146], [4.304, 1.5, 1.02], [2.767, 10.435, 9.794], [6.227, 6.593, 7.937], [2.406, 2.131, 3.326]], "Sn": [[4.627, 9.926, 6.195], [7.821, 2.322, 0.485], [2.869, 5.708, 9.509], [4.499, 3.085, 10.444], [10.364, 9.588, 4.696], [1.989, 7.349, 6.536], [7.023, 8.529, 8.197], [10.397, 5.126, 0.172], [8.601, 3.924, 2.981], [3.86, 0.769, 2.832], [1.797, 1.579, 6.589], [6.922, 4.798, 8.851], [7.297, 8.914, 4.099], [7.83, 6.871, 0.846], [6.999, 1.408, 7.761], [5.635, 6.717, 5.856], [2.587, 5.536, 2.374], [9.903, 3.086, 8.0]]}}, "structure_relaxed_by_dft": {"cubic_cell_side_angstrom": 10.595, "positions_angstrom": {"Ga": [[9.446, 1.762, 5.066], [5.645, 5.997, 2.64], [7.47, 4.17, 6.049], [0.956, 2.588, 2.321], [1.749, 1.417, 9.814], [7.041, 9.837, 1.216], [2.645, 8.51, 3.411], [0.602, 4.701, 5.071], [4.528, 7.928, 0.7], [4.591, 10.56, 9.653], [0.768, 10.133, 1.429], [4.06, 4.201, 7.168], [3.754, 3.482, 4.348], [1.87, 8.703, 9.575]], "Mg": [[10.115, 7.061, 3.16], [9.367, 9.332, 9.268], [9.099, 6.645, 6.424], [6.697, 1.455, 4.046]], "O": [[1.229, 8.45, 7.922], [8.763, 1.886, 6.798], [1.209, 6.471, 10.216], [6.023, 0.794, 6.084], [8.7, 4.691, 7.412], [4.817, 4.882, 5.628], [6.434, 8.688, 6.013], [0.649, 1.452, 8.276], [5.277, 9.59, 0.525], [6.384, 3.777, 0.008], [3.236, 2.893, 6.185], [4.66, 4.63, 8.883], [7.426, 5.478, 2.429], [7.423, 5.905, 5.53], [5.853, 7.35, 3.922], [8.55, 0.056, 4.586], [4.393, 4.698, 2.948], [0.424, 0.693, 5.403], [0.389, 3.189, 6.175], [8.879, 7.978, 7.801], [2.906, 2.733, 9.309], [7.276, 2.472, 2.37], [1.525, 8.68, 5.044], [9.806, 5.185, 3.954], [10.464, 9.338, 2.775], [0.412, 6.216, 6.103], [0.352, 9.341, 10.429], [3.796, 7.326, 2.288], [0.431, 4.022, 9.269], [3.457, 7.648, 9.82], [9.727, 6.581, 1.344], [9.287, 3.608, 1.047], [3.911, 9.821, 4.245], [10.07, 2.475, 3.431], [2.529, 9.882, 2.097], [3.477, 4.829, 0.57], [5.182, 9.464, 8.205], [5.815, 6.611, 0.809], [6.294, 10.366, 2.995], [7.645, 8.473, 10.205], [1.473, 7.024, 3.056], [7.79, 8.405, 2.199], [1.095, 4.329, 1.655], [2.725, 5.624, 7.497], [8.235, 0.417, 0.521], [6.32, 3.438, 7.349], [7.876, 3.024, 4.716], [3.907, 7.822, 6.135], [2.232, 4.654, 4.249], [3.02, 0.135, 6.981], [4.879, 2.07, 3.959], [8.363, 5.626, 9.932], [5.556, 1.509, 9.272], [7.879, 10.357, 8.345], [0.861, 1.359, 0.886], [9.073, 7.983, 4.729], [8.219, 2.625, 9.133], [4.263, 1.504, 1.009], [2.752, 10.407, 9.783], [6.218, 6.582, 7.934], [2.411, 2.091, 3.338]], "Sn": [[4.616, 9.907, 6.198], [7.809, 2.325, 0.482], [2.86, 5.692, 9.482], [4.495, 3.097, 10.44], [10.33, 9.567, 4.718], [1.974, 7.341, 6.54], [7.015, 8.52, 8.189], [10.383, 5.126, 0.164], [8.589, 3.923, 2.973], [3.884, 0.747, 2.83], [1.791, 1.575, 6.58], [6.922, 4.795, 8.84], [7.27, 8.907, 4.093], [7.831, 6.864, 0.851], [6.987, 1.41, 7.752], [5.617, 6.711, 5.85], [2.587, 5.521, 2.375], [9.891, 3.087, 7.987]]}}, "run_times": ["melt and quench on the learned potential PET-MAD-S 1.6 (with VASP's single points, to correct its pressure), 6 runs (97 to 103 atoms): 2,618 to 4,922 s each on 16 vCPUs (AMD EPYC, Intel Xeon).", "r²SCAN+rVV10 relaxation in VASP, 6 runs (97 to 103 atoms): 801 to 1,766 s each on 16 vCPUs (AMD EPYC, Intel Xeon).", "r²SCAN response to a field in VASP, 4 runs (97 to 103 atoms): 1,998 to 2,701 s each on 16 vCPUs (AMD EPYC, Intel Xeon).", "r²SCAN+rVV10 force constants in VASP, 4 runs (97 to 103 atoms): 1,478 to 2,561 s each on 16 vCPUs (AMD EPYC).", "r²SCAN+rVV10 elastic constants in VASP, 6 runs (97 to 103 atoms): 1,653 to 5,358 s each on 16 vCPUs (AMD EPYC, Intel Xeon).", "HSE06 levels in VASP, 4 runs (97 to 103 atoms): 261 to 362 s each on 16 vCPUs (AMD EPYC, Intel Xeon).", "r²SCAN optical spectrum in VASP, 4 runs (97 to 103 atoms): 1,030 to 5,299 s each on 16 vCPUs (AMD EPYC, Intel Xeon)."]}